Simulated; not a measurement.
{"formula": "Ti2GaN", "space_group": "P6_3/mmc", "property": "relaxed structure and ground state", "method": {"name": "LDA", "program": "dft", "in_general": "The crystal is relaxed with density functional theory in a plane-wave PAW code, using LDA, the local density approximation, with spin. DFT starts from a learned potential's guess (PET-MAD or PET-OMat) where that lies near the starting structure, and from the starting structure too where the guess goes far. A few collinear magnetic orders are tried wherever a moment survives, and the relaxation keeps the starting symmetry unless such an order lowers it. All this is at 0 K, for perfectly ordered crystals, without zero-point energy, spin–orbit coupling, a Hubbard U or long-range dispersion forces.", "caveats": ["Its PAW files were made for PBE, and in tests two programs' LDA formation energies typically differed by 0.01 eV per atom, and by 0.02 in oxides."]}, "values": {"volume_Å3_per_atom": 12.32, "density_g_per_cm3": 6.05, "formation_energy_eV_per_atom": -1.457, "band_gap_eV": 0.0, "magnetic_order": "none"}, "structure": {"cell": {"a": 2.954, "c": 13.042}, "sites": [["Ti", "4f", "1/3", "2/3", 0.5867], ["Ga", "2c", "1/3", "2/3", 0.25], ["N", "2a", 0, 0, 0]], "relaxed_in": "LDA", "starting_structure": "a calculated one from the Materials Project", "before_relaxation": {"space_group": "P6_3/mmc", "cell": {"a": 3.001, "c": 13.27}, "sites": [["Ti", "4f", "1/3", "2/3", 0.5872], ["Ga", "2c", "1/3", "2/3", 0.25], ["N", "2a", 0, 0, 0]]}}, "notes_on_the_results": {"notes": ["Relaxed Ti₂GaN: space group P6_3/mmc, 8 atoms in the primitive cell, 12.32 Å³ per atom, 6.05 g/cm³", "Neighbours: Ti has 3 N at 2.05 Å, 3 Ga at 2.73 Å and 9 Ti (3 at 2.83 and 6 at 2.95 Å). Ga has 6 Ti at 2.73 Å and 6 Ga at 2.95 Å [anticuboctahedron]. N has 6 Ti at 2.05 Å [NTi₆ octahedron].", "Formation energy: −1.457 eV per atom, from ω-Ti (space group P6/mmm; LDA puts this form 24 meV per atom lower than hcp Ti), α-Ga (space group Cmce) and N₂ molecules.", "Magnetism: no moments. No lower state came from starting with parallel spins.", "Band gap (LDA): none, so it is a metal. The density of states at the Fermi level, averaged over about 0.1 eV, is 0.39 per eV per atom."]}, "run_times": {"this_calculation": ["LDA single point, 5 runs (8 atoms): from 4 s (432 k-points, light settings) to 8 s (1,156 k-points) on 4 vCPUs (AMD EPYC), summing to 28 s.", "LDA relaxation (8 atoms, 507 k-points, 6 steps): 8 s on 4 vCPUs (AMD EPYC).", "LDA single point with band energies (8 atoms, 507 k-points, bands at 174 k-points): 8 s on 4 vCPUs (AMD EPYC).", "Together these used 2.9 vCPU-minutes."]}}